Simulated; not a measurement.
{"formula": "WO3", "space_group": "Pnma", "property": "relaxed structure and formation energy", "method": {"name": "r²SCAN", "program": "our DFT code", "known_error": "On oxides and halides in our tests, it missed measured formation enthalpies by 0.07 eV per atom and volumes by 1% on average. Its competing phases and elements may have used any of our builds. Put on one zero, their energies agreed within 0.13 meV per atom in nine of ten, but about one magnetic run in fifty ended in another state."}, "notes": ["The values with spin–orbit coupling rest on a further run, with no atom moved. All the others leave it out. In our tests on six compounds, our DFT code and VASP differed by 0.01 eV per atom on average in the coupling's effect on the formation energy.", "The hull is built from a list of measured and predicted phases of these elements, in the same method. Most of those were relaxed by a learned potential and then loosely by DFT, which in a few left the potential's cell as it was.", "In our tests the cohesive energies of 22 transition metals missed by 0.4 eV per atom on average, and a compound carries its elements' errors in proportion.", "A label such as O1 counts that element's sites, in the structure's order.", "The formation energy is relative to bcc W and O₂ molecules.", "The gap in r²SCAN is typically 20 to 30% too narrow, by our tests.", "With spin–orbit coupling a gap in r²SCAN is usually too narrow, so it needn't be nearer the real one than the gap without."], "caution": "Some of these results are doubtful; see the notes after them.", "values": {"formation_energy_eV_per_atom": -2.273, "energy_above_hull_meV_per_atom": 40, "cohesive_energy_eV_per_atom": 6.4, "band_gap_eV": 1.29, "gap_is_direct": false, "least_direct_gap_eV": 1.3, "density_g_per_cm3": 7.38, "volume_Å3_per_atom": 13.04, "magnetic_order": "none", "formation_energy_with_spin_orbit_eV_per_atom": -2.258, "band_gap_with_spin_orbit_eV": 1.17, "least_direct_gap_with_spin_orbit_eV": 1.18, "dimensions_of_bonding": 3, "is_polar": false, "nearest_neighbours_Å": {"W–O": 1.9}, "neighbours": {"W": "6 O at 1.90 Å [WO₆ octahedron]", "O1": "2 W at 1.90 Å (158° apart)", "O2": "2 W at 1.90 Å (159° apart)"}, "shortest_distances_of_other_pairs_Å": {"W–W": 3.73}, "lowest_mixture_of_other_formulas": [{"formula": "W25O73", "space_group": "P2/c", "share_of_atoms": 0.98, "formation_energy_eV_per_atom": -2.31, "structure_is_from": "the Materials Project"}, {"formula": "O2", "space_group": "C2/m", "share_of_atoms": 0.02, "formation_energy_eV_per_atom": -0.028, "structure_is_from": "the Materials Project"}], "energy_above_that_mixture_meV_per_atom": -8}, "measured": ["Measured on WO3 (P21/c): band gap 2.7 eV (indirect).", "Measured on WO3 (P21/c): band gap 2.62 eV.", "Measured on WO3 (P21/c): band gap 2.7 eV.", "Measured on WO3 (P21/c): cohesive energy 2439.8 kJ/mol (enthalpy of atomisation at 298.15 K).", "Measured on WO3 (P21/c): cohesive energy 2439.8 kJ/mol (standard enthalpy of atomisation at 298 K).", "Measured on WO3 (P21/c): cohesive energy 6.3217 eV per atom (enthalpy of atomisation at 298.15 K).", "Measured on WO3 (γ, monoclinic, distorted ReO3 type, P21/c): density 7.21 g/cm³ (295 K).", "Measured on WO3 (P21/c): density 7.27 g/cm³ (X-ray density).", "Measured on WO3 (monoclinic, P21/c): density 7.2 g/cm³.", "Measured on WO3 (P21/c): formation enthalpy -194 kcal/mol (298 K).", "Measured on WO3 (P21/c): formation enthalpy -201.45 kcal/mol, or -2.1839 eV/atom (298 K, yellow form).", "Measured on WO3 (monoclinic, P21/c): formation enthalpy -842.7 kJ/mol (298 K).", "Measured on WO3 (P21/c): smallest direct gap 3.5 eV (direct optical gap, photoelectrochemical).", "Measured on WO3 (P21/c): volume 13.24 Å³/atom (diffraction)."], "structure": {"cell": {"a": 5.334, "b": 7.464, "c": 5.241}, "sites": [["W", "4a", 0, 0, 0], ["O", "4c", 0.0076, 0.25, 0.0678], ["O", "8d", 0.2207, 0.0341, 0.7195]], "relaxed_in": "r²SCAN", "before_relaxation": {"source": "a calculated one from the Materials Project", "space_group": "Pnma", "cell": {"a": 5.34, "b": 7.468, "c": 5.238}, "sites": [["W", "4a", 0, 0, 0], ["O", "4c", 0.0083, 0.25, 0.0717], ["O", "8d", 0.2175, 0.036, 0.7161]]}}, "notes_on_the_results": {"notes": ["A learned potential took the relaxation's first steps, and DFT finished it. Its relaxation looked for no distortion of lower symmetry, except any that an order of spins or orbitals brings. A separate calculation of its harmonic phonons, in the same method, gave an imaginary mode. That may mean that the crystal would distort at 0 K. These values are for the structure as given.", "Through its 6 O, W shares corners with 6 W (W–O–W 158 to 159°).", "The crystal lies 40 meV per atom above another structure of this formula, a measured one (COD 2106293) in space group P-1. That structure has a formation energy of −2.313 eV per atom and 13.4 Å³ per atom, and is listed with 32 atoms in its primitive cell. On its own mesh of k-points, that structure's gap is 2.1 eV in r²SCAN.", "No moments survive from a start with parallel spins.", "The band gap is indirect, from a point near k = (0, 0.33, 0) to Γ. At their nearest, the two edges' k-points lie 0.28 Å⁻¹ apart. The least direct gap lies at Γ. Here k is in the reciprocal axes of the conventional cell."]}, "run_times": {"relaxation_and_ground_state": ["The learned potential PET-MAD, first guess at the structure, which DFT may not use (16 atoms): 28 s on 4 vCPUs (Intel Xeon).", "Our DFT code, r²SCAN single point, 3 runs (16 atoms): from 7 s (36 k-points) to 15 s (200 k-points) on 4 vCPUs (AMD EPYC), summing to 33 s.", "Our DFT code, r²SCAN relaxation (16 atoms, 54 k-points, 6 steps): 8 s on 4 vCPUs (AMD EPYC).", "Our DFT code, r²SCAN single point with band energies (16 atoms, 54 k-points, bands at 72 k-points): 7 s on 16 vCPUs (AMD EPYC).", "Our DFT code, r²SCAN single point with band energies (16 atoms, 54 k-points, bands at 36 k-points): 10 s on 4 vCPUs (AMD EPYC).", "Our DFT code, r²SCAN+SOC single point with band energies, 2 runs (16 atoms, 36 k-points): 9 s (with a search for the band edges over many further k-points) and 10 s (bands at 14 k-points) on 16 vCPUs (AMD EPYC).", "Together these used 12 vCPU-minutes."]}}